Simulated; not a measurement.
{"formula": "V12IrAl3", "space_group": "Pmmm", "property": "Bader charges", "method": {"name": "r²SCAN, with Bader's analysis of the density", "program": "our DFT code", "known_error": "In our tests on over 100 crystals, our DFT code's and VASP's mean charges of an element differed by 0.01 e in the median, and by about 0.3 e at most, in perchlorates, where our DFT code's match a calculation with all the electrons."}, "notes": ["Sites are numbered by element in the order of the structure's list, and are given only where an element's atoms differ by 0.05 e or more.", "A Bader charge is not an oxidation state: in a salt it's usually smaller, and in an alloy it also counts how the atoms share the space.", "Our own script averages the atoms' charges, and gives any maximum of the density on a bond between two like atoms of a non-metal or metalloid to those atoms.", "Electrons between the atoms, as in an electride, count as an atom's unless the density has a maximum there.", "The values leave out spin–orbit coupling."], "caution": "The crystal's structure or ground state is in some doubt; see the notes after the results.", "values": {"mean_charges_e": {"V": 0.3, "Ir": -2.42, "Al": -0.39}, "charges_of_unlike_sites_e": {"V1": 0.42, "V2": 0.15, "V3": 0.46, "V4": 0.16, "V5": 0.3, "Al1": -0.45, "Al2": -0.35}, "mean_basin_volumes_Å3": {"V": 12.6, "Ir": 22.4, "Al": 14.6}}, "structure": {"cell": {"a": 4.769, "b": 4.752, "c": 9.585}, "sites": [["V", "2m", 0, 0.2517, 0], ["V", "2n", 0, 0.2439, 0.5], ["V", "2s", 0.5, 0, 0.1187], ["V", "2s", 0.5, 0, 0.3685], ["V", "4x", 0.2548, 0.5, 0.2471], ["Ir", "1f", 0.5, 0.5, 0], ["Al", "1h", 0.5, 0.5, 0.5], ["Al", "2q", 0, 0, 0.2501]], "relaxed_in": "r²SCAN", "starting_structure": "a calculated one from the Alexandria database"}, "ground_state": {"method": "r²SCAN", "program": "our DFT code", "energy_above_hull_meV_per_atom": 66, "magnetic_order": "antiferromagnetic", "kind_of_order_is_decided_in_this_method": false}, "notes_on_the_results": {"notes": ["The remaining notes are on the crystal's structure and ground state.", "The magnetic order is undecided, since the lowest states are too close to rank with confidence. DFT often gives a metal weak moments that the real one lacks, so this one's may not be real."]}, "run_times": {"this_property": ["Our DFT code, r²SCAN single point with Bader charges (16 atoms, 448 k-points, spin-polarised): 3.7 min on 16 vCPUs (AMD EPYC)."]}}